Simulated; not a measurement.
{"formula": "CmAuAl4Ge2", "space_group": "R-3m", "property": "plasma frequency and Fermi velocity", "method": {"name": "r²SCAN", "program": "The DFT code and BoltzTraP2 26.3.1", "known_error": "In our tests on 28 metals, its plasma frequencies missed the measured ones by 13% in the median and were mostly too high, most of all in the magnets Fe and FeSn, at 1.7 and 2.6 times the measured."}, "notes": ["BoltzTraP2 interpolated the bands from 165 irreducible k-points. The sums over the Fermi surface are at 300 K, without spin–orbit coupling. The plasma frequency is Drude's, unscreened. All electrons are taken to have one mean free path λ, which isn't calculated. Correlations that make electrons heavier are left out.", "In reality an actinide's 5f bands are much changed by spin–orbit coupling and by correlation, which are left out, so these figures are only a rough guide wherever those bands reach the Fermi level.", "These are the figures of the magnetic order that is given, and can change much with that order.", "The remaining notes are on the crystal's structure and ground state.", "Nearly all the compounds of Cm from which the hull is built are copies of like elements' compounds, so a missing competing phase is likelier than usual.", "r²SCAN can choose the wrong magnetic order in a metal."], "caution": "The crystal's structure or ground state is in some doubt; see the notes after the results.", "values": {"plasma_frequency_eV": 3.71, "rms_fermi_velocity_1e5_m_per_s": 7.62, "resistivity_times_mean_free_path_1e-16_ohm_m2": 28.1, "lowest_plasma_frequency_eV": 1.7, "highest_plasma_frequency_eV": 4.39, "resistivity_times_mean_free_path_along_best_axis_1e-16_ohm_m2": 20.1, "resistivity_times_mean_free_path_along_worst_axis_1e-16_ohm_m2": 139, "spin_polarisation_of_current_percent": 28}, "structure": {"cell": {"a": 4.22, "c": 31.225}, "sites": [["Cm", "3a", 0, 0, 0], ["Au", "3b", 0, 0, 0.5], ["Al", "6c", 0, 0, 0.1921], ["Al", "6c", 0, 0, 0.4175], ["Ge", "6c", 0, 0, 0.2766]], "relaxed_in": "r²SCAN", "starting_structure": "a calculated one, made by putting other elements into a structure from the Materials Project or the Crystallography Open Database, with its cell estimated from like compounds, by learned potentials and a fit to DFT's volumes"}, "ground_state": {"method": "r²SCAN", "program": "dft", "energy_above_hull_meV_per_atom": 0, "magnetic_order": "ferromagnetic", "kind_of_order_is_decided_in_this_method": false}, "notes_on_the_results": {"notes": ["The plasma frequency is 4.39 eV in the ab plane and 1.70 along c, with a root mean square of 3.71.", "The resistivity times λ is 20.1 × 10⁻¹⁶ Ω m² in the ab plane and 139 along c, with a harmonic mean of 28.1.", "The mean plasma frequency is 2.97 eV for the majority spin and 2.23 eV for the minority spin, which add in squares. In these sums the two spins have 0.09 and 0.09 states per eV and atom, with root-mean-square velocities of 8.48 and 6.57 × 10⁵ m/s. With one relaxation time, the current's spin polarisation is 28%, in favour of the majority spin.", "The remaining notes are on the crystal's structure and ground state.", "The magnetic order is undecided, since the lowest states are too close to rank with confidence."]}, "run_times": {"this_property": ["r²SCAN single point with band energies, 3 runs (8 atoms, 722 k-points, spin-polarised): from 15 s (bands at 66 k-points) to 20 s (bands at 320 k-points) on 16 vCPUs (AMD EPYC), summing to 52 s.", "BoltzTraP2, band interpolation and Boltzmann transport, 2 runs (8 atoms, 9 bands): 10 s (66 irreducible k-points) and 14 s (165 irreducible k-points) on 4 vCPUs (AMD EPYC).", "Together these used 15 vCPU-minutes."]}}